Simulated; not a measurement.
{"formula": "BN", "space_group": "F-43m", "property": "the elastic constants, and the bulk, shear and Young's moduli", "method": {"name": "small strains, starting from the crystal as relaxed in LAK", "program": "VASP 6.6.1", "run_in": "LAK", "as_run": ["VASP strained the relaxed crystal, in LAK."], "in_general": "The cell is strained slightly along each independent direction, its atoms are relaxed, and the elastic constants are read from the stresses, in the ground state's own method and magnetic order. The moduli are Hill's means for a dense polycrystal at 0 K. They say how a perfect crystal gives at first, and nothing of when it yields or breaks. Our DFT code, VASP or ABINIT gives the forces and stresses, and our own scripts fit the constants to them. Outside our DFT code they also relax the atoms, and they correct VASP's stress for its cutoff."}, "notes": ["VASP strained the relaxed crystal, in LAK."], "values": {"bulk_modulus_in_GPa": 380, "shear_modulus_in_GPa": 407, "Young's_modulus_in_GPa": 900}, "structure": {"cell": {"a": 3.625}, "sites": [["B", "4a", 0, 0, 0], ["N", "4c", 0.25, 0.25, 0.25]], "relaxed_in": "LAK", "starting_structure": "a measured one from the Crystallography Open Database"}, "notes_on_the_results": {"notes": ["Elastic constants in GPa (atoms relaxed under strains of about 1%): C₁₁ = 825, C₁₂ = 157, C₄₄ = 465.", "A polycrystal, by Hill's mean: bulk modulus 380 GPa, shear modulus 407 GPa, Young's modulus 900 GPa, Poisson's ratio 0.11."]}, "run_times": {"this_calculation": ["The learned potential PET-OMat, finite-difference Hessian to precondition DFT's relaxation, 2 runs (2 atoms): 8 to 9 s each on 4 vCPUs (AMD EPYC).", "VASP, LAK relaxation in a fixed cell for the elastic constants, 2 runs (2 atoms, 11×11×11 k-mesh, 2 steps): 22 s each on 4 vCPUs (AMD EPYC).", "Together these used 4.1 vCPU-minutes."]}}